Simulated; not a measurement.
{"formula": "CsNp(PO4)2", "space_group": "P-3", "property": "effective masses", "method": {"name": "r²SCAN without spin–orbit coupling or phonons, as the bare bands' conductivity masses, averaged over each edge's carriers at 300 K", "program": "The DFT code and BoltzTraP2 26.3.1"}, "notes": ["A carrier's mass is the harmonic mean over directions.", "The distance to the next band is the least at one k-point, among the states within 0.1 eV of the edge.", "A density-of-states mass is that of one band with both spins which would hold as many carriers.", "The moments are held in their order, which a real crystal may have lost at 300 K. Another order, even of nearly the same energy, can halve or double a heavy mass.", "Values are capped at 50 mₑ. A heavier mass is only rough, and the interpolation's noise can make it far too light.", "In reality an actinide's 5f bands are much changed by spin–orbit coupling and by correlation, which are left out, so the figures for any edge that is made of them are only a rough guide.", "The remaining notes are on the crystal's structure and ground state.", "A partly filled 5f shell has several states in r²SCAN, and a calculation can end in one that is up to 0.1 eV per atom above the lowest, with another gap and another ranking of the magnetic orders.", "The ground state's moments on neptunium are the spins alone, without the orbital moments that spin–orbit coupling brings. The real moments on neptunium, and their order, may be quite different, or they may vanish.", "r²SCAN puts the filled 5f levels of neptunium too high and the empty ones too low, so the real gap may be much wider than r²SCAN's, as it was by 1.5 to 2 eV in our tests of three dioxides.", "With spin–orbit coupling a gap in r²SCAN is usually too narrow, so it needn't be nearer the real one than the gap without.", "r²SCAN can choose the wrong magnetic order, or give one to a crystal that really has none."], "caution": "Some of these results are doubtful; see the notes after them.", "values": {"electron_mass_mₑ": 21, "electron_masses_by_direction_mₑ": {"in the ab plane": 14, "along c": "over 50"}, "electron_density_of_states_mass_mₑ": 14, "effective_density_of_conduction_states_at_300_K_per_cm3": 1.3e+21, "conduction_bottom_at": "L", "distance_to_the_next_conduction_band_of_its_spin_eV": 0.0, "distance_to_the_conduction_bottom_of_the_other_spin_eV": 0.57, "hole_mass_mₑ": 33, "hole_masses_by_direction_mₑ": {"in the ab plane": 22, "along c": "over 50"}, "hole_density_of_states_mass_mₑ": 9.9, "effective_density_of_valence_states_at_300_K_per_cm3": 7.8e+20, "valence_top_at": "Γ", "distance_to_the_next_valence_band_of_its_spin_eV": 0.27, "distance_to_the_valence_top_of_the_other_spin_eV": 0.78}, "structure": {"cell": {"a": 5.152, "c": 9.199}, "sites": [["Cs", "1a", 0, 0, 0], ["Np", "1b", 0, 0, 0.5], ["P", "2d", "1/3", "2/3", 0.2944], ["O", "2d", "1/3", "2/3", 0.1335], ["O", "6g", 0.0807, 0.366, 0.3607]], "relaxed_in": "r²SCAN", "starting_structure": "a calculated one from the Open Quantum Materials Database"}, "ground_state": {"method": "r²SCAN", "program": "dft", "energy_above_hull_meV_per_atom": 12, "magnetic_order": "ferromagnetic", "kind_of_order_is_decided_in_this_method": false}, "notes_on_the_results": {"notes": ["Spin–orbit coupling, which is left out, takes much of r²SCAN's gap, so the real masses may be far from these, and even several times lighter.", "Electrons, whose edge lies at L: 13.9 mₑ in the ab plane and 510 along c, with a harmonic mean of 20.5. Their density-of-states mass, that of one band with both spins which would hold as many carriers as all their valleys do, is 13.9 mₑ. At the edge's own wavevector, the next band of its spin lies 0.04 eV higher. Among the states within 0.1 eV of the edge, that vertical distance falls to zero. The other spin's edge lies about 0.57 eV higher.", "Holes, whose edge lies at Γ: 22.3 mₑ in the ab plane and 1400 along c, with a harmonic mean of 33.2. Their density-of-states mass, that of one band with both spins which would hold as many carriers as all their valleys do, is 9.86 mₑ. At the edge's own wavevector, the next band of its spin lies 0.48 eV lower. Among the states within 0.1 eV of the edge, that vertical distance falls to about 0.27 eV. The other spin's edge lies about 0.78 eV lower.", "The gap of these bands, 1.22 eV, is well under HSE06's, 3.07, so their edges may be other states than the real ones, or have other shapes.", "The remaining notes are on the crystal's structure and ground state.", "The magnetic order is undecided, since the lowest states are too close to rank with confidence."], "on_the_method": {"known_error": "We have no test on magnets or on bands as narrow as its electrons' and holes', whose masses depend strongly on the functional, and whose real carriers often hop as small polarons."}}, "run_times": {"this_property": ["r²SCAN single point with band energies, 4 runs (12 atoms, 196 k-points, spin-polarised): from 12 s (bands at 73 k-points) to 45 s (bands at 320 k-points) on 16 vCPUs, summing to 2.0 min.", "BoltzTraP2, band interpolation and Boltzmann transport (12 atoms, 6 bands, 85 irreducible k-points): 5 s on 4 vCPUs (AMD EPYC).", "Together these used 33 vCPU-minutes."]}}